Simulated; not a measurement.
{"fragment": "NH2", "formula": "H2N", "covered_by": "dmpd*, 2 in the cell, or 1.2 a nm²", "abbreviations": {"dmpd": "2,4-dimethylpentadienyl, C7H11"}, "face": "Ru(10-15)", "about": "Part of a network of reactions for the thermal atomic layer deposition of Ru on itself. The slab was cut from the crystal at rev-vdW-DF2's lattice (a = 2.711, c = 4.276 Å), and is 7.2 Å thick, with its lowest 50% of atoms held. It has narrow (0001) terraces, between steps of both close-packed sorts. In rev-vdW-DF2's tests of this slab with Cl, CO and an adatom, a finer k-mesh than the energies' moved an energy of adsorption by up to 0.01 eV (0.6%), a wider cell (where the site was the same) by 0.01 eV (0.6%), and more held layers by 0.13 eV (7.0%), where the percentages are of those energies' mean size.", "method": "Plane-wave PAW DFT in our DFT code. rev-vdW-DF2 made the structures and vibrations, from starts that learned potentials proposed, and r²SCAN+rVV10, optB88-vdW and RPBE are single points on those structures. optB88-vdW is close kin to rev-vdW-DF2, so their agreement shows little. RPBE has no dispersion, so it binds large fragments too weakly, to the slab and to each other. A star marks what is adsorbed. Energies are electronic, with no zero-point energy unless they say so. PET-MAD ran with D3 dispersion. The slab is Ru100, with its lowest 50 atoms held, in a cell of 1.69 nm² by 25 Å, with a dipole correction. Its k-mesh is 2×2 shifted for structures and 2×2 shifted for energies, which are extrapolated from a Gaussian smearing of 0.2 eV. Each energy had a search for lower electronic states. rev-vdW-DF2's also tested for a magnet, and the other methods have spin only where it found one. In a bond or a structure the slab's atoms are marked (s) and the layer's (l), and z is from the slab's highest atom under the layer alone. Atoms count as bonded within 1.22 times the sum of their covalent radii plus 0.1 Å, and hollows of different stacking aren't told apart. Wavenumbers are with the slab held still, so by the reduced mass the stretch of a bond to one of its atoms is too low, by up to about half where that atom is much the lighter. The layer is held still too, so the stretch of a heavy atom's bond to one of its light atoms can be several times too low. The layer's copies are spectators, and whatever the equation names is added to them. Every structure has that same count, which stay whole on the slab but are arranged anew, and its energy is taken against the layer alone, as its own search arranged it, which needn't be the lowest way. What is added can squeeze the spectators into the rest of a small cell, which can cost more than on a wide face at this coverage. Only a metal atom that is added, bare or in a complex, may bond to spectators, and not if one of its ligands is their like. Any other bond to one counts as another species, and so as another step. Whether such a layer would form, or last at a process's temperature, isn't tested here.", "the_layer_alone_in_rev-vdW-DF2": {"copies_by_their_bonds": {"C to 1 Ru (×3); C to 2 Ru (×2)": 1, "C to 1 Ru (×2); C to 2 Ru (×3)": 1}}, "known_errors": ["Against 9 binding energies of H, O and small molecules on Ru, Rh and Ir, derived from measurements, the mean absolute error was 0.33 eV (29% of the mean size) in rev-vdW-DF2, 0.49 (43%) in r²SCAN+rVV10, 0.33 (29%) in optB88-vdW and 0.29 (25%) in RPBE. In rev-vdW-DF2, all of them were too strong. RPBE's error is mostly that of NH₃ and two alkanes, which it binds too weakly or not at all. In rev-vdW-DF2, 7 differences between them of over 0.2 eV (0.61 on average) were 25% off, and 100% had the right sign. So rev-vdW-DF2 missed our pass mark (0.2 eV and 25%, with differences under 50% off and 85% right in sign). Trends between faces are barely tested. No measured case had a halogen, a precursor or a large ligand, or was on Mo or a compound.", "That check is of clean faces. Among spectators only two values were checked, water's binding among O on Ru and CO's barrier to burning among O on Rh (with 0.44 of a layer, against the measured 0.5), and the mean absolute error was 0.18 eV (20% of the mean size) in rev-vdW-DF2, 0.33 (37%) in r²SCAN+rVV10, 0.18 (21%) in optB88-vdW and 0.27 (30%) in RPBE. These are too few for a pass.", "A lower arrangement may exist. A fragment that is no step's reactant has seldom had such a start.", "Of 161 random states and tops on covered faces, a search twice as long from another seed found one lower by over 0.1 eV for 29 (18%), by 1.12 eV at most, and only a higher one for 25. It found one for 1 of the 2 that had none.", "In 14 random cases with no spin in the narrower cells, VASP's r²SCAN+rVV10 gave the saddles' heights over their two ends within 0.008 eV of this program's on average (1.0% of their mean size), and 0.04 eV at worst."], "search": "The learned potential PET-MAD relaxed 66 starts, and then 32 changes to the lowest. Some were set aside, as it bonded to a spectator (7 starts); a spectator broke up (2 starts). Another learned potential relaxed the lowest again. DFT relaxed 4 of the proposed structures.", "reaction": "NH3(g) → NH2* + 0.5 H2(g)", "its_energy_eV": {"covered": {"rev-vdW-DF2": -1.09, "r²SCAN+rVV10": -1.15, "optB88-vdW": -1.13, "RPBE": -0.67, "range": "0.48 eV, 48% of their mean size (0.06 eV without RPBE)", "signs": "agree"}, "clean": {"rev-vdW-DF2": -1.28, "r²SCAN+rVV10": -1.37, "optB88-vdW": -1.29, "RPBE": -0.83}}, "rise_from_the_clean_face_eV": {"rev-vdW-DF2": 0.19, "r²SCAN+rVV10": 0.22, "optB88-vdW": 0.16, "RPBE": 0.17, "range": "0.06 eV, 32% of their mean size (0.06 eV without RPBE)", "signs": "agree"}, "in_rev-vdW-DF2": {"bonded": "N to 2 Ru", "bonded_on_the_clean_face": "N to 2 Ru", "bonds_to_the_slab_Å": {"N1–Ru(s)": [2.1, 2.12]}, "own_bonds_Å": {"N1–H2": 1.02, "N1–H3": 1.02}, "bader_charge_e": -0.36, "bader_charges_e": {"N1": -1.08, "H2": 0.35, "H3": 0.37}, "work_function_eV": {"the_layer_alone": 4.01, "with_it": 3.88}, "wavenumbers_cm-1": "85 293 482 590 653 683 1468 3346 3441", "to_the_nearest_spectators_Å": ["N1–H(l) 2.82", "H3–H(l) 4.05"], "structure_Å": "N1 0.00 0.00 1.39; H2 0.46 0.28 2.26; H3 -0.89 -0.46 1.60; Ru(s) -0.10 1.41 -0.16; Ru(s) 1.14 -0.88 -0.16; H(l) 0.27 -2.66 2.27; H(l) -4.74 0.54 2.37"}, "notes": ["Some of the clean face's values are from a cell of another width."], "run_times": ["a search for a fragment's layers with the learned potential PET-MAD (190 atoms): 2,740 s on 16 vCPUs (AMD EPYC).", "anneals by molecular dynamics, and relaxations with a learned potential, and not DFT (136 atoms): 121 s on one shared H100.", "relaxations with a learned potential, and not DFT, 2 runs (136 to 139 atoms): 2 s each on one shared H100.", "rev-vdW-DF2 relaxation of a slab in our DFT code, 8 runs (136 to 139 atoms): 297 to 714 s each on 16 vCPUs (AMD EPYC, Intel Xeon).", "rev-vdW-DF2 single point on a slab in our DFT code, with a search for lower electronic states, 3 runs (136 to 139 atoms): 202 to 1,033 s each on 16 vCPUs (AMD EPYC, Intel Xeon).", "a search for a fragment's poses with the learned potential PET-MAD (103 atoms): 119 s on 16 vCPUs (AMD EPYC).", "a search for a fragment's poses among spectators with the learned potential PET-MAD (139 atoms): 292 s on 16 vCPUs (Intel Xeon).", "r²SCAN+rVV10 single point on a slab in our DFT code, with a search for lower electronic states, 2 runs (136 to 139 atoms): 373 to 408 s each on 16 vCPUs (AMD EPYC).", "optB88-vdW single point on a slab in our DFT code, with a search for lower electronic states, 2 runs (136 to 139 atoms): 75 to 216 s each on 16 vCPUs (AMD EPYC, Intel Xeon).", "RPBE single point on a slab in our DFT code, with a search for lower electronic states, 2 runs (136 to 139 atoms): 62 to 82 s each on 16 vCPUs (AMD EPYC).", "rev-vdW-DF2 force constants of an adsorbate by finite differences in our DFT code (139 atoms): 682 s on 16 vCPUs (AMD EPYC)."]}